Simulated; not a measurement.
{"formula": "CoNb2S6", "space_group": "P-1", "property": "electric field gradients and quadrupole couplings", "method": {"name": "r²SCAN+rVV10", "program": "dft", "known_error": "In our tests on 74 crystals, none a known magnet or with a U, 83 quadrupole couplings lay typically 10% from the measured ones, but small ones can be far off, and in four salts with nearly degenerate d orbitals Fe's Mössbauer splittings were mostly 1.6 to 3 times too large."}, "notes": ["The gradients are for atoms at rest. Vzz is the tensor's principal value of largest size. A coupling is the size of eQVzz/h, for the isotope's tabulated quadrupole moment Q (Stone, IAEA, INDC(NDS)-0833, 2021). A site's number counts its element's sites in the structure's order.", "The gradients are those of the magnetic state, whose order, uneven filling of the orbitals or slight distortion can give a site a gradient or an asymmetry that the structure's symmetry forbids. Where it makes a site's atoms differ, the largest is given. An NQR line leaves out the hyperfine field of that order, which would split it.", "The remaining notes are on the crystal's structure and ground state.", "r²SCAN+rVV10 can give a metal moments that are too large, or that the real one lacks, and can choose the wrong order."], "caution": "Some of these results are doubtful; see the notes after them.", "structure": {"cell": {"a": 6.145, "b": 6.546, "c": 9.079, "alpha": 101.74, "beta": 95.41, "gamma": 104.41}, "sites": [["Co", "2i", 0.0012, 0.2681, 0.4995], ["Nb", "2i", 0.0802, 0.4533, 0.2092], ["Nb", "2i", 0.0807, 0.9541, 0.2096], ["S", "2i", 0.2103, 0.3484, 0.7247], ["S", "2i", 0.21, 0.8474, 0.7279], ["S", "2i", 0.2218, 0.6878, 0.037], ["S", "2i", 0.2242, 0.1876, 0.0363], ["S", "2i", 0.2967, 0.8013, 0.3854], ["S", "2i", 0.3008, 0.3029, 0.382]], "relaxed_in": "r²SCAN+rVV10", "starting_structure": "a calculated one from the Open Quantum Materials Database"}, "values": {"sites": {"Co": {"Vzz_1e21_V_per_m2": 7.84, "asymmetry": 0.64, "isotope": "59Co", "quadrupole_coupling_size_MHz": 79.6, "highest_NQR_line_MHz": 16.3}, "Nb1": {"Vzz_1e21_V_per_m2": 4.98, "asymmetry": 0.94, "Vzz_axis": "at 60° to its shortest bond (to S)", "isotope": "93Nb", "quadrupole_coupling_size_MHz": 38.6, "highest_NQR_line_MHz": 5.94}, "Nb2": {"Vzz_1e21_V_per_m2": -5.97, "asymmetry": 0.7, "Vzz_axis": "along b", "isotope": "93Nb", "quadrupole_coupling_size_MHz": 46.2, "highest_NQR_line_MHz": 7.39}, "S1": {"Vzz_1e21_V_per_m2": -6.12, "asymmetry": 0.59, "isotope": "33S", "quadrupole_coupling_size_MHz": 10.3, "highest_NQR_line_MHz": 5.42}, "S2": {"Vzz_1e21_V_per_m2": -6.04, "asymmetry": 0.62, "isotope": "33S", "quadrupole_coupling_size_MHz": 10.1, "highest_NQR_line_MHz": 5.38}, "S3": {"Vzz_1e21_V_per_m2": 0.71, "asymmetry": 0.29, "isotope": "33S", "quadrupole_coupling_size_MHz": 1.2, "highest_NQR_line_MHz": 0.607}, "S4": {"Vzz_1e21_V_per_m2": 0.95, "asymmetry": 0.97, "isotope": "33S", "quadrupole_coupling_size_MHz": 1.6, "highest_NQR_line_MHz": 0.916}, "S5": {"Vzz_1e21_V_per_m2": -2.82, "asymmetry": 0.94, "isotope": "33S", "quadrupole_coupling_size_MHz": 4.73, "highest_NQR_line_MHz": 2.69}, "S6": {"Vzz_1e21_V_per_m2": 2.69, "asymmetry": 0.8, "isotope": "33S", "quadrupole_coupling_size_MHz": 4.52, "highest_NQR_line_MHz": 2.49}}}, "ground_state": {"method": "r²SCAN+rVV10", "program": "dft", "energy_above_hull_meV_per_atom": 76, "magnetic_order": "antiferromagnetic", "kind_of_order_is_decided_in_this_method": false}, "notes_on_the_results": {"notes": ["By Löwdin's projections, Nb1's d orbitals hold 3.88 electrons, and dxy + dx²−y² − (dxz + dyz)/2 − dz² is +0.14, with z along the axis of Vzz; Nb2's d orbitals hold 3.86 electrons, and dxy + dx²−y² − (dxz + dyz)/2 − dz² is −0.14, with z along the axis of Vzz. These counts move charge from anions to cations, so they compare only between sites with like neighbours, and to about 0.03 electron. A positive imbalance makes Vzz more positive, but uneven p orbitals, which aren't counted, often outweigh it.", "At Co, S1, S2, S3, S4, S5 and S6, a coarser mesh of k-points may change the gradient by up to a quarter, or by 0.04 × 10²¹ V/m² where it is small.", "Where the asymmetry is near 1, Vzz's sign and axis say little.", "The remaining notes are on the crystal's structure and ground state.", "The crystal's relaxation began in space group C2/m with 9 atoms in the primitive cell, and didn't keep that symmetry.", "The magnetic order is undecided, since the lowest states are too close to rank with confidence.", "Against the structure on which the magnetic orders were first compared, the lowest one's relaxation strains the crystal by up to 1.5% and shifts atoms by up to 0.12 Å.", "The ground state's bands, in r²SCAN+rVV10, touch or overlap only slightly, and that functional can close a real gap."]}, "run_times": {"this_property": ["r²SCAN+rVV10 single point with electric field gradients, 2 runs (36 atoms, spin-polarised): 2.4 min (80 k-points) and 5.2 min (160 k-points) on 16 vCPUs (AMD EPYC).", "r²SCAN+rVV10 single point (36 atoms, 200 k-points, spin-polarised): 9.2 min on 16 vCPUs (AMD EPYC).", "Together these used 4.5 vCPU-hours."]}}